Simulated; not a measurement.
{"series": "Wet etching by HCl, with 3 further water molecules: Hf(OH)₃ bound to a metal through O", "what_changes": "the group that leaves", "about": "These values are gathered from the members' own records, and the series may have further members that aren't given here. A pair of members is compared in the methods that have both. The methods disagree on it if two put it in opposite orders, each by more than any stated margin, and it's otherwise too close to tell if one is within that margin. Signs are counted likewise. A percentage is null where the mean size is within the margin. Agreement between methods doesn't show that they're right.", "quantities": [{"quantity": "the free-energy barrier at 25 °C, in kJ/mol, as the largest rise from the separate reactants, their complex or an intermediate", "methods_and_checks": ["Each cluster is a free molecule, whose name gives the bond that breaks after a dash, or as atoms 1 and 2 of its SMILES, and one step's rate isn't a film's etch rate. The functionals' values are def2-TZVPD single points by PySCF 2.15.1, in SMD water unless another continuum is named, on B3LYP-D4's structures, which a learned potential proposed, and with B3LYP-D4's vibrations. Any CCSD(T) is Psi4 1.11's DLPNO, with MP2's correction to the basis limit and ωB97M-V's solvation. The separate reactants are the cluster alone, and the etchant with its waters, each at 1 mol/L but for water, which is pure. Every method's barrier is along the path whose top is the lowest found by ωB97M-V, though it may start from a minimum beside that path, and every method's highest free energy is on that same path, which needn't be the lowest by the other methods. These calculations missed their check against measurements. ωB97M-V's barriers are 13 kJ/mol (17%) off on average for molecules in water, and order 49 of 53 clearly different pairs rightly, but its differences are about as far off as the measured ones are large. Against films' etch rates it's 27 kJ/mol (30%) off for Si, Ge and their compounds, and 44 (54%) too low for metals' oxides. It orders only 24 of 35 clear pairs of films rightly, and wrongly makes nitride faster than silica in dilute HF, and Ge slower than Si in H₂O₂.", "A metal starts with at most four neighbours here, fewer than it has in many solids, and so may react far more easily than its film. Its levels include its uptake of water, which is taken to be fast, so they aren't like for like with a nonmetal's. It can take up only the case's own few waters, which it shares with any second metal, so it may still have too few.", "The etchant's parts start together, and the cost of bringing them together from a dilute bath is left out."], "members": [{"member": "Hf(OH)₃–OHf(OH)₃", "note": "Binding first. Its zero leaves out the coming together of Cl⁻ and H₃O⁺ from a dilute bath, whose free energy is +22 kJ/mol by ωB97M-V at 1 mol/L, from three waters round each.", "ωB97M-V": 57.1, "PBE0-D3(BJ)": 50.0, "r²SCAN-D4": 49.6, "LC-ωPBE-D3(BJ)": 57.2, "ωB97M-V in C-PCM": 61.7}, {"member": "Hf(OH)₃–OZr(OH)₃", "note": "Binding first. Its zero leaves out the coming together of Cl⁻ and H₃O⁺ from a dilute bath, whose free energy is +22 kJ/mol by ωB97M-V at 1 mol/L, from three waters round each.", "ωB97M-V": 58.0, "PBE0-D3(BJ)": 51.0, "r²SCAN-D4": 51.2, "LC-ωPBE-D3(BJ)": 57.8, "ωB97M-V in C-PCM": 64.5}, {"member": "Hf(OH)₃–OTi(OH)₃", "note": "Binding first. Its zero leaves out the coming together of Cl⁻ and H₃O⁺ from a dilute bath, whose free energy is +22 kJ/mol by ωB97M-V at 1 mol/L, from three waters round each.", "ωB97M-V": 64.8, "PBE0-D3(BJ)": 74.4, "r²SCAN-D4": 64.8, "LC-ωPBE-D3(BJ)": 68.4, "ωB97M-V in C-PCM": 65.3}, {"member": "Hf(OH)₃–OAl(OH)₂(H₂O)", "note": "Direct. Its zero leaves out the coming together of Cl⁻ and H₃O⁺ from a dilute bath, whose free energy is +22 kJ/mol by ωB97M-V at 1 mol/L, from three waters round each.", "ωB97M-V": 51.6, "PBE0-D3(BJ)": 63.1, "r²SCAN-D4": 53.1, "LC-ωPBE-D3(BJ)": 58.6, "ωB97M-V in C-PCM": 47.4}, {"member": "Hf(OH)₃–OY(OH)₂(H₂O)", "note": "Binding first. Its zero leaves out the coming together of Cl⁻ and H₃O⁺ from a dilute bath, whose free energy is +22 kJ/mol by ωB97M-V at 1 mol/L, from three waters round each.", "ωB97M-V": 64.3, "PBE0-D3(BJ)": 56.2, "r²SCAN-D4": 57.8, "LC-ωPBE-D3(BJ)": 63.7, "ωB97M-V in C-PCM": 54.5}], "agreement": {"margin": 4.0, "all methods": {"on_each_member's_sign": {"agree": 5, "disagree": 0}, "on_each_pair's_order": {"agree": 1, "disagree": 5, "too_close_to_tell": 4}}, "PBE0-D3(BJ) against ωB97M-V": {"on_each_member's_sign": {"agree": 5, "disagree": 0}, "on_each_pair's_order": {"agree": 5, "disagree": 3, "too_close_to_tell": 2}, "mean_difference": -0.22, "mean_absolute_difference_as_percent_of_the_mean_size": 14.6, "mean_absolute_difference_in_changes_between_members_as_percent_of_their_mean_size": 166.4}, "r²SCAN-D4 against ωB97M-V": {"on_each_member's_sign": {"agree": 5, "disagree": 0}, "on_each_pair's_order": {"agree": 6, "disagree": 0, "too_close_to_tell": 4}, "mean_difference": -3.86, "mean_absolute_difference_as_percent_of_the_mean_size": 7.5, "mean_absolute_difference_in_changes_between_members_as_percent_of_their_mean_size": 73.8}, "LC-ωPBE-D3(BJ) against ωB97M-V": {"on_each_member's_sign": {"agree": 5, "disagree": 0}, "on_each_pair's_order": {"agree": 6, "disagree": 0, "too_close_to_tell": 4}, "mean_difference": 1.98, "mean_absolute_difference_as_percent_of_the_mean_size": 3.9, "mean_absolute_difference_in_changes_between_members_as_percent_of_their_mean_size": 56.5}, "ωB97M-V in C-PCM against ωB97M-V": {"on_each_member's_sign": {"agree": 5, "disagree": 0}, "on_each_pair's_order": {"agree": 4, "disagree": 2, "too_close_to_tell": 4}, "mean_difference": -0.48, "mean_absolute_difference_as_percent_of_the_mean_size": 8.7, "mean_absolute_difference_in_changes_between_members_as_percent_of_their_mean_size": 123.2}}}, {"quantity": "the path's highest free energy above the separate reactants at 25 °C, in kJ/mol", "methods_and_checks": ["Each cluster is a free molecule, whose name gives the bond that breaks after a dash, or as atoms 1 and 2 of its SMILES, and one step's rate isn't a film's etch rate. The functionals' values are def2-TZVPD single points by PySCF 2.15.1, in SMD water unless another continuum is named, on B3LYP-D4's structures, which a learned potential proposed, and with B3LYP-D4's vibrations. Any CCSD(T) is Psi4 1.11's DLPNO, with MP2's correction to the basis limit and ωB97M-V's solvation. The separate reactants are the cluster alone, and the etchant with its waters, each at 1 mol/L but for water, which is pure. Every method's barrier is along the path whose top is the lowest found by ωB97M-V, though it may start from a minimum beside that path, and every method's highest free energy is on that same path, which needn't be the lowest by the other methods. These calculations missed their check against measurements. ωB97M-V's barriers are 13 kJ/mol (17%) off on average for molecules in water, and order 49 of 53 clearly different pairs rightly, but its differences are about as far off as the measured ones are large. Against films' etch rates it's 27 kJ/mol (30%) off for Si, Ge and their compounds, and 44 (54%) too low for metals' oxides. It orders only 24 of 35 clear pairs of films rightly, and wrongly makes nitride faster than silica in dilute HF, and Ge slower than Si in H₂O₂.", "A metal starts with at most four neighbours here, fewer than it has in many solids, and so may react far more easily than its film. Its levels include its uptake of water, which is taken to be fast, so they aren't like for like with a nonmetal's. It can take up only the case's own few waters, which it shares with any second metal, so it may still have too few.", "The etchant's parts start together, and the cost of bringing them together from a dilute bath is left out."], "members": [{"member": "Hf(OH)₃–OHf(OH)₃", "ωB97M-V": -90.5, "PBE0-D3(BJ)": -61.8, "r²SCAN-D4": -77.1, "LC-ωPBE-D3(BJ)": -86.5, "ωB97M-V in C-PCM": -136.5}, {"member": "Hf(OH)₃–OZr(OH)₃", "ωB97M-V": -80.2, "PBE0-D3(BJ)": -51.7, "r²SCAN-D4": -67.2, "LC-ωPBE-D3(BJ)": -75.9, "ωB97M-V in C-PCM": -125.5}, {"member": "Hf(OH)₃–OTi(OH)₃", "ωB97M-V": -26.9, "PBE0-D3(BJ)": -1.5, "r²SCAN-D4": -17.1, "LC-ωPBE-D3(BJ)": -21.1, "ωB97M-V in C-PCM": -57.2}, {"member": "Hf(OH)₃–OAl(OH)₂(H₂O)", "ωB97M-V": -58.7, "PBE0-D3(BJ)": -30.6, "r²SCAN-D4": -47.2, "LC-ωPBE-D3(BJ)": -49.4, "ωB97M-V in C-PCM": -92.7}, {"member": "Hf(OH)₃–OY(OH)₂(H₂O)", "ωB97M-V": -103.2, "PBE0-D3(BJ)": -76.3, "r²SCAN-D4": -88.7, "LC-ωPBE-D3(BJ)": -97.5, "ωB97M-V in C-PCM": -152.3}], "agreement": {"margin": 4.0, "all methods": {"on_each_member's_sign": {"agree": 4, "disagree": 0, "too_close_to_tell": 1}, "on_each_pair's_order": {"agree": 10, "disagree": 0}}, "PBE0-D3(BJ) against ωB97M-V": {"on_each_member's_sign": {"agree": 4, "disagree": 0, "too_close_to_tell": 1}, "on_each_pair's_order": {"agree": 10, "disagree": 0}, "mean_difference": 27.5, "mean_absolute_difference_as_percent_of_the_mean_size": 38.3, "mean_absolute_difference_in_changes_between_members_as_percent_of_their_mean_size": 4.4}, "r²SCAN-D4 against ωB97M-V": {"on_each_member's_sign": {"agree": 5, "disagree": 0}, "on_each_pair's_order": {"agree": 10, "disagree": 0}, "mean_difference": 12.4, "mean_absolute_difference_as_percent_of_the_mean_size": 17.3, "mean_absolute_difference_in_changes_between_members_as_percent_of_their_mean_size": 6.1}, "LC-ωPBE-D3(BJ) against ωB97M-V": {"on_each_member's_sign": {"agree": 5, "disagree": 0}, "on_each_pair's_order": {"agree": 10, "disagree": 0}, "mean_difference": 5.82, "mean_absolute_difference_as_percent_of_the_mean_size": 8.1, "mean_absolute_difference_in_changes_between_members_as_percent_of_their_mean_size": 6.6}, "ωB97M-V in C-PCM against ωB97M-V": {"on_each_member's_sign": {"agree": 5, "disagree": 0}, "on_each_pair's_order": {"agree": 10, "disagree": 0}, "mean_difference": -40.9, "mean_absolute_difference_as_percent_of_the_mean_size": 56.9, "mean_absolute_difference_in_changes_between_members_as_percent_of_their_mean_size": 26.9}}}, {"quantity": "the free energy of the whole reaction with the neutral reagent, between separate molecules with no explicit water at 25 °C, in kJ/mol", "methods_and_checks": ["Each cluster is a free molecule, whose name gives the bond that breaks after a dash, or as atoms 1 and 2 of its SMILES, and one step's rate isn't a film's etch rate. The functionals' values are def2-TZVPD single points by PySCF 2.15.1, in SMD water unless another continuum is named, on B3LYP-D4's structures, which a learned potential proposed, and with B3LYP-D4's vibrations. Any CCSD(T) is Psi4 1.11's DLPNO, with MP2's correction to the basis limit and ωB97M-V's solvation. The separate reactants are the cluster alone, and the etchant with its waters, each at 1 mol/L but for water, which is pure.", "Against eight measured equilibria, ωB97M-V's net reactions are 28 kJ/mol (109%) too favourable for the four in which HF replaces a borate's OH, and 6 (47%) off on average for the rest."], "members": [{"member": "Hf(OH)₃–OHf(OH)₃", "ωB97M-V": -36.9, "PBE0-D3(BJ)": -39.5, "r²SCAN-D4": -37.0, "LC-ωPBE-D3(BJ)": -36.1, "CCSD(T)": -29.2, "ωB97M-V in C-PCM": -39.4}, {"member": "Hf(OH)₃–OZr(OH)₃", "ωB97M-V": -38.4, "PBE0-D3(BJ)": -40.4, "r²SCAN-D4": -37.9, "LC-ωPBE-D3(BJ)": -37.2, "CCSD(T)": -29.5, "ωB97M-V in C-PCM": -41.7}, {"member": "Hf(OH)₃–OTi(OH)₃", "ωB97M-V": -28.1, "PBE0-D3(BJ)": -29.9, "r²SCAN-D4": -27.7, "LC-ωPBE-D3(BJ)": -26.2, "CCSD(T)": -16.8, "ωB97M-V in C-PCM": -32.1}, {"member": "Hf(OH)₃–OAl(OH)₂(H₂O)", "ωB97M-V": -29.5, "PBE0-D3(BJ)": -29.5, "r²SCAN-D4": -27.3, "LC-ωPBE-D3(BJ)": -26.3, "CCSD(T)": -25.2, "ωB97M-V in C-PCM": -24.8}, {"member": "Hf(OH)₃–OY(OH)₂(H₂O)", "ωB97M-V": -31.3, "PBE0-D3(BJ)": -30.9, "r²SCAN-D4": -28.4, "LC-ωPBE-D3(BJ)": -29.5, "CCSD(T)": -22.9, "ωB97M-V in C-PCM": -24.8}], "agreement": {"margin": 4.0, "all methods": {"on_each_member's_sign": {"agree": 5, "disagree": 0}, "on_each_pair's_order": {"agree": 5, "disagree": 2, "too_close_to_tell": 3}}, "PBE0-D3(BJ) against ωB97M-V": {"on_each_member's_sign": {"agree": 5, "disagree": 0}, "on_each_pair's_order": {"agree": 6, "disagree": 0, "too_close_to_tell": 4}, "mean_difference": -1.2, "mean_absolute_difference_as_percent_of_the_mean_size": 4.1, "mean_absolute_difference_in_changes_between_members_as_percent_of_their_mean_size": 28.6}, "r²SCAN-D4 against ωB97M-V": {"on_each_member's_sign": {"agree": 5, "disagree": 0}, "on_each_pair's_order": {"agree": 6, "disagree": 0, "too_close_to_tell": 4}, "mean_difference": 1.18, "mean_absolute_difference_as_percent_of_the_mean_size": 3.7, "mean_absolute_difference_in_changes_between_members_as_percent_of_their_mean_size": 27.9}, "LC-ωPBE-D3(BJ) against ωB97M-V": {"on_each_member's_sign": {"agree": 5, "disagree": 0}, "on_each_pair's_order": {"agree": 6, "disagree": 0, "too_close_to_tell": 4}, "mean_difference": 1.78, "mean_absolute_difference_as_percent_of_the_mean_size": 5.4, "mean_absolute_difference_in_changes_between_members_as_percent_of_their_mean_size": 19.6}, "CCSD(T) against ωB97M-V": {"on_each_member's_sign": {"agree": 5, "disagree": 0}, "on_each_pair's_order": {"agree": 5, "disagree": 0, "too_close_to_tell": 5}, "mean_difference": 8.12, "mean_absolute_difference_as_percent_of_the_mean_size": 24.7, "mean_absolute_difference_in_changes_between_members_as_percent_of_their_mean_size": 54.3}, "ωB97M-V in C-PCM against ωB97M-V": {"on_each_member's_sign": {"agree": 5, "disagree": 0}, "on_each_pair's_order": {"agree": 6, "disagree": 0, "too_close_to_tell": 4}, "mean_difference": 0.28, "mean_absolute_difference_as_percent_of_the_mean_size": 12.8, "mean_absolute_difference_in_changes_between_members_as_percent_of_their_mean_size": 103.6}}}]}